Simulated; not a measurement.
{"material": "GaN with Li on 12.5% of the cation sites and Si on 25% of the cation sites, stress-free", "wanted": "its permittivity, stiffness and piezoelectric constants", "series": ["GaN with 6 Li on cation sites and 12 X on cation sites, in a cell of 48 formula units, stress-free: the element X changes", "GaN with n Li on cation sites and 2n Si on cation sites, in a cell of 48 formula units, stress-free: the number n changes"], "method": "Plane-wave PAW DFT in our DFT code, at 0 K, in a neutral periodic cell of 48 formula units, Ga30Si12Li6N48, with a smooth cutoff centred at 570 eV (510 in HSE06). Structures were searched with the learned potential PET-MAD, and relaxed on the forces of r²SCAN+rVV10. The cations are in one fixed quasi-random arrangement. The cell's a and c are relaxed, and it keeps its hexagonal shape. Values in r²SCAN, PBEsol, LDA and HSE06 are each relaxed again in that functional, on its own lattice. Gaps are between the last filled and the first empty level on four k-points that include Γ, after a search for lower electronic states. Optical permittivities and Born charges are by perturbation theory, on k-points that our DFT code refines. The ions' harmonic response, the stiffness and the Berry phases are by finite differences on a shifted 2×2×2 k-mesh, and in HSE06 on those four points.", "definitions": "Permittivities are relative and at fixed strain, stiffnesses are at fixed field, and piezoelectric constants are the proper ones. All are those of one domain, with no part from moving walls, hopping defects or a change of phase. Axis 3 is c, from a cation to the anion that it bonds along c, and the tensors are averaged about it. d33f = e33/C33 and e31f = e31 − e33·C13/C33 are a clamped film's, kt² = e33²/(e33² + ε₀·ε33·C33), and the sound speed is the longitudinal one at open circuit. The effective polar frequency is that at which one vibration with all the Born charges' strength would give the ions' part of the permittivity. The shifts are means along axis 3, for a field or a strain along it, and linearity is tested only there. Coordinations are Hoppe's effective ones.", "known_errors": ["Mean errors of r²SCAN+rVV10 against measurements at room temperature, with marks that were set beforehand: undoped wurtzites' stiffness, 5% on 15 values (mark 10%); undoped wurtzites' piezoelectric constants, 17% on 6 values (mark 20%); undoped wurtzites' static permittivity, 8% on 5 values (mark 15%); d33 in wurtzite alloys other than AlScN, 57% on 4 values (mark 30%), which misses; their gain in d33, 37% on 6 changes with doping (mark 50%); wurtzites' optical permittivity, 12% on 11 values (mark 10%) and 37% on 5 changes with doping (mark 50%), which misses.", "For GaN alone, the sizes were off by these amounts: static permittivity +0 to +1% (2 values); stiffness −2 to +5% (5 values); optical permittivity +1% (1 value).", "Most alloys' measured values are films' or resonators', and laboratories differ by up to about half, so that error may not all be the method's. Strained films, GaN's piezoelectric constants and hosts other than AlN, GaN and ZnO weren't checked against measurements.", "Against denser k-meshes, in three alloys, the semilocal permittivities, stiffnesses and e33 moved by 0.2% at most, and the shears' e by under 2%.", "In 8 polar cells VASP, along our DFT code's patterns of shifts, differed on average by 12.6% in the ions' part of ε33, 1.2% in e33 and 0.3% in C33.", "In 12 nitride alloys, the standard deviation between two or three quasi-random arrangements was 0 to 8% in e33, 1 to 12% in d33f and 0 to 5% in ε33."], "phases": {"wurtzite": {"static_permittivity_33": {"r²SCAN+rVV10": 10.48, "r²SCAN": 10.56, "PBEsol": 11.19, "LDA": 10.8, "HSE06": 10.32}, "static_permittivity_11": {"r²SCAN+rVV10": 9.54, "r²SCAN": 9.6, "PBEsol": 10.12, "LDA": 9.78, "HSE06": 9.34}, "optical_permittivity_33": {"r²SCAN+rVV10": 5.16, "r²SCAN": 5.14, "PBEsol": 5.63, "LDA": 5.48, "HSE06": 4.9}, "optical_permittivity_11": {"r²SCAN+rVV10": 4.98, "r²SCAN": 4.97, "PBEsol": 5.41, "LDA": 5.27, "HSE06": 4.75}, "e33_C_per_m2": {"r²SCAN+rVV10": 0.78, "r²SCAN": 0.71, "PBEsol": 0.79, "LDA": 0.86, "HSE06": 0.75}, "e31_C_per_m2": {"r²SCAN+rVV10": -0.37, "r²SCAN": -0.34, "PBEsol": -0.38, "LDA": -0.42, "HSE06": -0.36}, "e15_C_per_m2": {"r²SCAN+rVV10": -0.25, "r²SCAN": -0.23, "PBEsol": -0.26, "LDA": -0.28, "HSE06": -0.24}, "d33_pm_per_V": {"r²SCAN+rVV10": 2.7, "r²SCAN": 2.5, "PBEsol": 3.0, "LDA": 3.1, "HSE06": 2.6}, "d31_pm_per_V": {"r²SCAN+rVV10": -1.3, "r²SCAN": -1.2, "PBEsol": -1.5, "LDA": -1.5, "HSE06": -1.3}, "d15_pm_per_V": {"r²SCAN+rVV10": -2.7, "r²SCAN": -2.3, "PBEsol": -2.9, "LDA": -3.0, "HSE06": -2.5}, "d33f_pm_per_V": {"r²SCAN+rVV10": 2.06, "r²SCAN": 1.9, "PBEsol": 2.26, "LDA": 2.3, "HSE06": 2.02}, "e31f_C_per_m2": {"r²SCAN+rVV10": -0.56, "r²SCAN": -0.5, "PBEsol": -0.58, "LDA": -0.63, "HSE06": -0.54}, "thickness_coupling_kt2_percent": {"r²SCAN+rVV10": 1.7, "r²SCAN": 1.4, "PBEsol": 1.8, "LDA": 2.0, "HSE06": 1.6}, "C33_GPa": {"r²SCAN+rVV10": 376, "r²SCAN": 371, "PBEsol": 352, "LDA": 375, "HSE06": 372}, "C11_GPa": {"r²SCAN+rVV10": 341, "r²SCAN": 337, "PBEsol": 318, "LDA": 338, "HSE06": 342}, "C12_GPa": {"r²SCAN+rVV10": 120, "r²SCAN": 115, "PBEsol": 113, "LDA": 122, "HSE06": 117}, "C13_GPa": {"r²SCAN+rVV10": 90, "r²SCAN": 87, "PBEsol": 87, "LDA": 93, "HSE06": 89}, "C44_GPa": {"r²SCAN+rVV10": 96, "r²SCAN": 97, "PBEsol": 89, "LDA": 94, "HSE06": 99}, "sound_speed_along_c_km_per_s": {"r²SCAN+rVV10": 8.66, "r²SCAN": 8.61, "PBEsol": 8.4, "LDA": 8.57, "HSE06": 8.62}, "gap_eV": {"r²SCAN+rVV10": 1.8, "r²SCAN": 1.79, "PBEsol": 1.34, "LDA": 1.56, "HSE06": 2.7}, "lattice_constants_A": {"r²SCAN+rVV10": [3.115, 5.069], "r²SCAN": [3.122, 5.079], "PBEsol": [3.121, 5.08], "LDA": [3.093, 5.035], "HSE06": [3.121, 5.07]}, "what_explains_them_in_r²SCAN+rVV10": {"c_over_a": 1.627, "mean_u": 0.3768, "least_and_most_buckling_of_a_column_A": [0.5, 0.81], "volume_per_cation_site_A3": 21.29, "density_g_per_cm3": 5.106, "by_element": {"Ga": {"coordination": 3.8, "bond_A": 1.927, "bader_charge_e": 1.67, "born_charge_11_33_e": [2.64, 2.78], "shift_against_N_pm_per_MV_per_cm": 0.26, "shift_against_N_pm_per_percent_of_strain": 0.76}, "Li": {"coordination": 3.9, "bond_A": 1.981, "bader_charge_e": 0.87, "born_charge_11_33_e": [0.92, 0.99], "shift_against_N_pm_per_MV_per_cm": 0.19, "shift_against_N_pm_per_percent_of_strain": 0.88}, "Si": {"coordination": 3.8, "bond_A": 1.769, "bader_charge_e": 3.14, "born_charge_11_33_e": [3.18, 3.22], "shift_against_N_pm_per_MV_per_cm": 0.18, "shift_against_N_pm_per_percent_of_strain": 0.65}, "N": {"coordination": 3.6, "bond_A": 1.876, "bader_charge_e": -1.94, "born_charge_11_33_e": [-2.56, -2.66]}}, "largest_shear_stress_that_the_held_shape_leaves_GPa": 0.5, "effective_polar_frequency_11_33_per_cm": [573, 550], "ions'_part_of_the_permittivity_33": {"linear": 5.32, "between fields of ±1 MV/cm": 5.32}, "with_the_ions_clamped": {"e33_C_per_m2": -0.74, "C33_GPa": 488}, "ions'_part_of_e33_C_per_m2": {"linear": 1.51, "between strains of ±0.5%": 1.51}}}}, "changes": {"from": "GaN, stress-free", "the wurtzite phase's static permittivity along c": {"r²SCAN+rVV10": -0.06, "r²SCAN": -0.07, "PBEsol": 0.0, "LDA": 0.1, "HSE06": 0.04, "methods_agree_on_the_sign": "no"}, "the wurtzite phase's e33, in C/m²": {"r²SCAN+rVV10": -0.01, "r²SCAN": -0.02, "PBEsol": 0.04, "LDA": 0.05, "HSE06": -0.02, "methods_agree_on_the_sign": "no"}, "the wurtzite phase's d33 with its plane clamped, in pm/V": {"r²SCAN+rVV10": 0.1, "r²SCAN": 0.08, "PBEsol": 0.3, "LDA": 0.32, "HSE06": 0.1, "methods_agree_on_the_sign": "yes"}, "the wurtzite phase's thickness coupling kt², in %": {"r²SCAN+rVV10": 0.1, "r²SCAN": 0.0, "PBEsol": 0.3, "LDA": 0.3, "HSE06": 0.0, "methods_agree_on_the_sign": "too close to tell"}, "the wurtzite phase's C33, in GPa": {"r²SCAN+rVV10": -28, "r²SCAN": -28, "PBEsol": -30, "LDA": -34, "HSE06": -29, "methods_agree_on_the_sign": "yes"}}, "r²SCAN+rVV10_structure_of_the_wurtzite_phase": {"cell_A": [[9.344, 0.0, 0.0], [0.0, 10.79, 0.0], [0.0, 0.0, 10.138]], "fractional_positions": {"Ga": "0.0036 0.9995 0.0084; 0.1653 0.2522 0.0061; 0.0048 0.0007 0.4964; 0.1685 0.2456 0.5047; 0.0054 0.1676 0.7453; 0.1679 0.4181 0.7439; 0.0005 0.6735 0.2455; 0.1655 0.9142 0.2497; 0.0039 0.5074 0.4918; 0.0062 0.6709 0.7411; 0.1710 0.9097 0.7384; 0.3299 0.1673 0.2485; 0.4984 0.4239 0.2484; 0.4973 0.2471 0.5067; 0.3269 0.5071 0.0034; 0.4941 0.7494 0.0125; 0.4963 0.9047 0.2496; 0.4923 0.9185 0.7427; 0.8395 0.2516 0.0082; 0.6697 0.1706 0.2475; 0.6633 0.9967 0.4997; 0.8362 0.2477 0.4976; 0.6652 0.1681 0.7497; 0.8342 0.4186 0.7477; 0.6693 0.5023 0.0059; 0.8355 0.9154 0.2457; 0.6615 0.5057 0.4946; 0.8321 0.7485 0.4972; 0.6601 0.6688 0.7454; 0.8316 0.9146 0.7467", "Li": "0.0016 0.1689 0.2550; 0.1730 0.7469 0.5031; 0.3332 0.1657 0.7481; 0.3336 0.6679 0.2581; 0.3339 0.6660 0.7411; 0.6648 0.6688 0.2551", "Si": "0.1755 0.4149 0.2489; 0.0002 0.5030 0.0027; 0.1762 0.7513 0.0032; 0.3368 0.0033 0.0038; 0.4953 0.2443 0.0006; 0.3294 0.9939 0.5005; 0.4974 0.4097 0.7436; 0.3415 0.5046 0.5009; 0.4942 0.7419 0.5071; 0.6603 0.9992 0.0043; 0.8300 0.4137 0.2480; 0.8267 0.7495 0.0069", "N": "0.0004 0.9994 0.1899; 0.1712 0.2654 0.1947; 0.0021 0.1690 0.4454; 0.1843 0.4245 0.4275; 0.9984 0.9987 0.6930; 0.1670 0.2543 0.6908; 0.0005 0.1651 0.9394; 0.1514 0.4276 0.9403; 0.0015 0.4861 0.1830; 0.1619 0.7524 0.1702; 0.9941 0.6676 0.4283; 0.1803 0.9264 0.4364; 0.9979 0.5014 0.6814; 0.1669 0.7477 0.6956; 0.9964 0.6669 0.9538; 0.1863 0.9143 0.9460; 0.3346 0.0024 0.1754; 0.5002 0.2530 0.1731; 0.3394 0.1510 0.4395; 0.4890 0.4161 0.4394; 0.3320 0.9992 0.6699; 0.5065 0.2600 0.6939; 0.3423 0.1607 0.9548; 0.4977 0.4015 0.9286; 0.3219 0.4913 0.1887; 0.5008 0.7481 0.1902; 0.3535 0.6534 0.4572; 0.4854 0.9073 0.4455; 0.3478 0.4812 0.6759; 0.5045 0.7566 0.6785; 0.3234 0.6723 0.9427; 0.4983 0.9330 0.9435; 0.6644 0.0036 0.1756; 0.8309 0.2643 0.1927; 0.6627 0.1655 0.4362; 0.8313 0.4184 0.4230; 0.6650 0.0026 0.6904; 0.8315 0.2519 0.6921; 0.6567 0.1605 0.9497; 0.8474 0.4265 0.9428; 0.6792 0.4903 0.1918; 0.8350 0.7511 0.1718; 0.6529 0.6749 0.4536; 0.8310 0.9173 0.4356; 0.6527 0.4929 0.6962; 0.8313 0.7473 0.6912; 0.6754 0.6716 0.9403; 0.8138 0.9106 0.9466"}}, "run_times": ["one phase's search with PET-MAD, and its r²SCAN+rVV10 relaxations in our DFT code, 2 runs (96 atoms): 165 to 223 s each on 8 vCPUs (Intel Xeon).", "r²SCAN+rVV10 relaxations and responses to fields and strains, for 1 phase, in our DFT code (96 atoms): 3,164 s on 16 vCPUs (Intel Xeon 6975P-C).", "the phases relaxed again in r²SCAN, in our DFT code, with steps from PET-MAD (96 atoms): 47 s on 8 vCPUs (Intel Xeon).", "r²SCAN relaxations and responses to fields and strains, for 1 phase, in our DFT code (96 atoms): 1,674 s on 16 vCPUs (Intel Xeon).", "the phases relaxed again in PBEsol, in our DFT code, with steps from PET-MAD (96 atoms): 35 s on 8 vCPUs (AMD EPYC).", "PBEsol relaxations and responses to fields and strains, for 1 phase, in our DFT code (96 atoms): 1,436 s on 16 vCPUs (AMD EPYC).", "the phases relaxed again in LDA, in our DFT code, with steps from PET-MAD (96 atoms): 101 s on 8 vCPUs (Intel Xeon).", "LDA relaxations and responses to fields and strains, for 1 phase, in our DFT code (96 atoms): 3,285 s on 16 vCPUs (Intel Xeon).", "HSE06 relaxations and responses to fields and strains, for 1 phase, in our DFT code (96 atoms): 10,664 s on 16 vCPUs (Intel Xeon)."]}